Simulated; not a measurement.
{"formula": "CuI", "space_group": "F-43m", "property": "sound speeds, the Debye temperature, and rough estimates of the thermal conductivity", "method": {"name": "Christoffel's equation for sound, starting from the crystal as relaxed in PBEsol", "program": "dft", "run_in": "PBEsol", "by_quantity": ["Debye temperature, longitudinal speed of sound, transverse speed of sound: PBEsol, from the elastic constants"], "in_general": "The elastic constants, from strained cells in the ground state's own method, give the speeds and the Debye temperature. Cahill's model gives the conductivity of a glass, and Slack's formula a rough one for the crystal, with no scattering calculated and the anharmonicity guessed from Poisson's ratio. In our test on 51 measured crystals, with r²SCAN's elastic constants, Slack's was typically off by a factor of 2.6, either way. The ground state's own program gives the stresses. Our own scripts fit the elastic constants to them, and apply the published formulas."}, "structure": {"cell": {"a": 5.94}, "sites": [["Cu", "4a", 0, 0, 0], ["I", "4c", 0.25, 0.25, 0.25]], "relaxed_in": "PBEsol", "starting_structure": "a measured one from the Crystallography Open Database"}, "values": {"longitudinal_sound_speed_of_a_polycrystal_in_km/s": 3.44, "shear_sound_speed_of_a_polycrystal_in_km/s": 1.67, "Debye_mean_of_the_sound_speeds_in_km/s": 1.85, "highest_sound_speed_in_any_direction_in_km/s": 3.67, "lowest_sound_speed_in_any_direction_in_km/s": 1.27, "acoustic_impedance_of_a_polycrystal_in_MRayl": 20.8, "Debye_temperature_from_the_elastic_constants_in_K": 185, "least_lattice_thermal_conductivity_at_300_K_by_Cahill's_model_in_W/(m_K)": 0.41, "lattice_thermal_conductivity_at_300_K_by_Slack's_formula_in_W/(m_K)": 2.6}, "notes_on_the_results": {"notes": ["Sound, from the elastic constants by the DFT code's PBEsol: in a polycrystal 3.44 km/s lengthwise and 1.67 in shear, from a bulk modulus of 49.3 GPa, a shear modulus of 16.7 GPa and a density of 6.03 g/cm³. Its acoustic impedance is 20.8 MRayl.", "The three waves' speeds in km/s are 3.21, 2.00 and 2.00 along a. Over all directions they range from 1.27 to 3.67.", "Debye temperature: 185 K, from a mean speed of 1.85 km/s, which is over the single crystal's directions and weights the slowest waves most.", "Cahill's model gives 0.41 W/(m K) at 300 K for the conductivity that its lattice would have as a glass, which is roughly the least that it could have.", "Slack's formula gives 2.6 W/(m K) at 300 K, for 2 atoms in the primitive cell and a Grüneisen parameter of 2.11, which is only guessed from Poisson's ratio, 0.35. No scattering of phonons was calculated."]}, "run_times": {"this_calculation": ["PBEsol relaxation in a fixed cell for the elastic constants, 2 runs (2 atoms, 7×7×7 k-mesh, 3 steps): 6 s each on 4 vCPUs (Intel Xeon)."]}}